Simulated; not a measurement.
{"formula": "Ag3SbBr2Cl6", "space_group": "C2/m", "property": "band gap", "method": {"name": "HSE06, without phonons or spin–orbit coupling, but for the values that name the coupling", "program": "dft", "known_error": "In our tests on 80 compounds of Cu or Ag, HSE06 missed the measured gap by 0.35 eV on average, and was usually too narrow."}, "notes": ["The change that spin–orbit coupling makes to the gap is from HSE06 made self-consistent with it.", "Coordinates of k are in the reciprocal axes of the conventional cell."], "caution": "The crystal's structure or ground state is in some doubt; see the notes after the results.", "values": {"band_gap_eV": 1.13, "gap_type": "indirect", "valence_top_at": "zone-boundary point k = (0.5, 0.5, 0)", "conduction_bottom_at": "zone-boundary point k = (1, 0, −0.5)", "least_direct_gap_eV": 1.19, "least_direct_gap_at": "zone-boundary point k = (0.5, 0.5, 0)", "band_gap_with_spin_orbit_eV": 1.13, "least_direct_gap_with_spin_orbit_eV": 1.18}, "structure": {"cell": {"a": 13.809, "b": 7.628, "c": 5.827, "beta": 94.67}, "sites": [["Ag", "2a", 0, 0, 0], ["Ag", "4f", 0.25, 0.25, 0.5], ["Sb", "2d", 0, 0.5, 0.5], ["Br", "4i", 0.178, 0, 0.2005], ["Cl", "4i", 0.3648, 0, 0.744], ["Cl", "8j", 0.0773, 0.2717, 0.7401]], "relaxed_in": "r²SCAN+rVV10", "starting_structure": "a calculated one from the Alexandria database"}, "ground_state": {"method": "r²SCAN+rVV10", "program": "dft", "energy_above_hull_meV_per_atom": 43, "band_gap_eV": 0.42, "band_gap_with_spin_orbit_eV": 0.42, "magnetic_order": "none"}, "notes_on_the_results": {"notes": ["The remaining notes are on the crystal's structure and ground state.", "The crystal's relaxation moved far from the starting structure."]}, "run_times": {"this_property": ["HSE06 single point with band energies, 2 runs (12 atoms): 14 s (18 k-points, bands at 2 k-points) and 15 s (48 k-points, bands at 5 k-points) on 16 vCPUs.", "HSE06+SOC single point with band energies (12 atoms, 18 k-points, bands at 2 k-points): 2.5 min on 16 vCPUs (Intel Xeon).", "Together these used 47 vCPU-minutes."]}}